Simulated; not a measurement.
{"formula": "MgGeO3", "space_group": "R-3", "property": "point defect", "of": {"defect": "N on O's site"}, "method": {"name": "HSE06 supercell at one k-point, with the atoms held where r²SCAN left them after a search in PBEsol, and corrected for its size", "program": "VASP 6.6.1, with our DFT code for the band gap and the permittivities, and pydefect 0.10.1 for the correction", "known_error": "Only two deep acceptors' levels were checked, which were 0.06 and 0.13 eV deeper than measured."}, "notes": ["The remaining notes are on the crystal's structure and ground state.", "The measured crystal that matches it was made under high pressure, and may be only metastable at normal pressure.", "A real form can lie above another if it is made at high pressure or temperature. DFT can also misrank two forms, as r²SCAN puts rutile above anatase, and hcp Co above bcc.", "The gap in r²SCAN is typically 20 to 30% too narrow, by our tests."], "caution": "Some of these results are doubtful; see the notes after them.", "structure": {"cell": {"a": 4.943, "c": 13.749}, "sites": [["Mg", "6c", 0, 0, 0.1415], ["Ge", "6c", 0, 0, 0.3463], ["O", "18f", 0.0175, 0.3759, 0.9227]], "relaxed_in": "r²SCAN", "starting_structure": "a measured one from the Crystallography Open Database"}, "values": {"host_band_gap_eV": 5.94, "stable_charges": [3, 2, 0, -1], "further_charges_may_be_stable": true, "transition_levels": [{"charges": "+3/+2", "above_valence_band_eV": 1.57, "below_conduction_band_eV": 4.37}, {"charges": "+2/0", "above_valence_band_eV": 1.75, "below_conduction_band_eV": 4.19}, {"charges": "0/-1", "above_valence_band_eV": 2.89, "below_conduction_band_eV": 3.04}]}, "ground_state": {"method": "r²SCAN", "program": "our DFT code", "energy_above_hull_meV_per_atom": 9, "magnetic_order": "none"}, "notes_on_the_results": {"notes": ["Charges from +3 to −1 were calculated, in a supercell of 80 atoms whose images lie 9.9 Å apart. There, at one mean-value k-point, away from Γ, VASP relaxed 18 defect structures with PBEsol, and then, with r²SCAN, the best at each charge that the defect held. A relaxation stops, often at its first step in the second functional, once it is predicted to gain under 4 meV more in the first or 8 meV in the second, and that gain is counted. One that runs out of steps may have up to 50 meV left. The size correction (after Kumagai and Oba) uses a static permittivity of 10.2.", "VASP then ran HSE06 on five of the defect's structures and on the perfect cell, with the atoms held. Those are the states that were stable in r²SCAN or might become so, and the hybrid hasn't tested any other charge. The valence-band top is the perfect cell's highest level, moved by r²SCAN's step from its k-point to the true top, and the gap of 5.9 eV is HSE06's by our DFT code.", "As the Fermi level rises through the gap, the defect's charge goes from +3 to +2, then 0, then −1. (+3/+2) lies 1.57 eV above the valence-band top and 4.37 eV below the conduction-band bottom. (+2/0) lies 1.75 eV above the valence-band top and 4.19 eV below the conduction-band bottom. It takes more than one electron at once (negative U), and there the charge +1 lies 0.49 eV higher. (0/−1) lies 2.89 eV above the valence-band top and 3.04 eV below the conduction-band bottom.", "Counting from the valence-band top, the study from r²SCAN's energies, in the same gap, has (+3/+2) at 1.38 eV; (+2/0) at 1.67 eV; (0/−1) at 3.01 eV.", "At a charge of −1, it has 2 Ge at 1.82 to 1.87 Å and 2 Mg at 2.00 to 2.11 Å, where O had 2 Ge at 1.86 to 1.95 Å and 2 Mg at 2.02 to 2.18 Å. At a charge of 0, with one unpaired electron and 78% of the atoms' spin on one N, it has 2 Ge at 1.88 to 1.95 Å and 2 Mg at 2.08 to 2.26 Å, where O had 2 Ge at 1.86 to 1.95 Å and 2 Mg at 2.02 to 2.18 Å. At a charge of +2, with one unpaired electron and 70% of the atoms' spin on one N, it has 1 O at 1.41 Å, 1 Ge at 1.98 Å and 2 Mg at 2.19 Å, where O had 2 Ge at 1.86 to 1.95 Å and 2 Mg at 2.02 to 2.18 Å (of which 1 Ge is now 2.75 Å away), and lies 0.7 Å off the site, and one O atom has moved 0.9 Å towards the defect's site. At a charge of +3, it has 2 O at 1.47 Å and 2 Mg at 2.21 to 2.28 Å, where O had 2 Ge at 1.86 to 1.95 Å and 2 Mg at 2.02 to 2.18 Å (of which 2 Ge are now 2.15 to 3.23 Å away), and lies 1.2 Å off the site.", "No charge more positive than +3 was calculated, though it may reach one, so a level may be missing. Only the nearest neighbours are listed, so longer bonds may be left out.", "HSE06 often makes so wide a gap too narrow, by a few tenths of an eV or, in the widest, by over 2 eV, so levels may lie further from one edge or both than is given, and one just inside the true gap may be missed.", "The remaining notes are on the crystal's structure and ground state.", "The crystal lies 9 meV per atom above another structure of this formula, a measured one (COD 9000963) in space group C2/c."]}, "run_times": {"this_property": ["Our DFT code, r²SCAN single point (10 atoms, 100 k-points): 6 s on 4 vCPUs (AMD EPYC).", "Our DFT code, HSE06 single point with band energies (10 atoms, 4×4×4 k-mesh, bands at 2 k-points): 13 s on 16 vCPUs (AMD EPYC).", "Our DFT code, r²SCAN single point with band energies (10 atoms, 6×6×6 k-mesh, bands at 4 k-points): 7 s on 4 vCPUs (AMD EPYC).", "Our DFT code, r²SCAN DFPT Γ-point phonons, permittivity and Born charges with their ground state (10 atoms, 100 k-points, further k-points of its own for the field's response): 8 s on 16 vCPUs (AMD EPYC).", "pydefect, finite-size charge corrections, 24 runs: 2 to 3 s each on 4 vCPUs, summing to 63 s.", "Its runs, timed or not, include those on the perfect crystal, and the semilocal search for the defect's structures."]}}